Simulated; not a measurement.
{"formula": "HgCr2Se3S", "space_group": "Imm2", "property": "refractive index and optical absorption", "method": {"name": "r²SCAN by independent particles, moved to HSE06's gap, without excitons, local fields, phonons or spin–orbit coupling", "program": "dft", "known_error": "In our test on PbTe, whose gap spin–orbit coupling nearly closes, this method falsely made it a solar cell of 28% efficiency."}, "notes": ["Spin–orbit coupling, which is left out, may change the gap and this spectrum.", "HSE06 can open a false gap in a magnetic chalcogenide, pnictide or intermetallic compound of V, Cr, Fe, Co or Ni that is really a metal, or make a real gap far too wide: in one of our tests three times the measured one.", "The onsets share the error of HSE06's gap. In our tests on 44 magnetic insulators of 3d metals, HSE06 missed the measured gap, mostly an edge of absorption, by 0.7 eV on average, and was usually too wide.", "The remaining notes are on the crystal's structure and ground state.", "r²SCAN can choose the wrong magnetic order, or give one to a crystal that really has none."], "caution": "Some of these results are doubtful; see the notes after them.", "structure": {"cell": {"a": 7.576, "b": 7.541, "c": 10.701}, "sites": [["Hg", "2a", 0, 0, 0], ["Hg", "2b", 0, 0.5, 0.2237], ["Cr", "4c", 0.2517, 0, 0.3507], ["Cr", "4d", 0, 0.2571, 0.6051], ["Se", "4c", 0.2169, 0, 0.5866], ["Se", "4d", 0, 0.2219, 0.3676], ["Se", "4d", 0, 0.2749, 0.8426], ["S", "4c", 0.2869, 0, 0.1239]], "relaxed_in": "r²SCAN", "starting_structure": "a calculated one from the Materials Project"}, "values": {"refractive_index_at_long_wavelengths": 3.21, "electronic_permittivity": 10.3, "refractive_index_at_589_nm": 3.91, "refractive_index_at_589_nm_by_polarisation": {"along a": 3.94, "along b": 3.84, "along c": 3.97}, "birefringence_at_long_wavelengths": 0.011, "birefringence_at_589_nm": 0.135, "abbe_number": null, "onset_of_direct_absorption_at_1_per_μm_eV": 0.81, "onset_above_band_gap_eV": 0.26, "onset_of_direct_absorption_at_10_per_μm_eV": 2.05, "direct_absorption_at_589_nm_per_μm": 12, "efficiency_of_an_ideal_solar_cell_0.5_μm_thick_by_direct_absorption_percent": 12.8}, "ground_state": {"method": "r²SCAN", "program": "dft", "energy_above_hull_meV_per_atom": 9, "magnetic_order": "ferromagnetic"}, "notes_on_the_results": {"notes": ["Spin–orbit coupling takes much of r²SCAN's gap, so this spectrum, which lacks it, may be far from the real one.", "Every transition is moved up by 0.54 eV, which makes the least direct gap 0.74 eV, as in HSE06. The band gap in HSE06 is 0.54 eV, and without a phonon or the flip of a spin nothing is absorbed between the two.", "The transition across r²SCAN's least direct gap, at Γ, is allowed: its Kane energy 2|p|²/m is 2.19 eV, as a mean over polarisations (2.9 along a, 3.6 along b and 0.00 along c). That is summed over the 2 transitions within about 0.03 eV of the lowest. Another strong transition lies only 0.05 eV higher, and isn't counted.", "The polarisations' onsets lie close together: their spread, from where one reaches 1 per μm to where all do, is 0.06 eV.", "Up to 8 eV, the mean ε₂, smoothed by 0.1 eV, has a peak of 12 at 3.7 eV.", "Light of 589 nm lies above the direct gap, so the index there is the real part of a complex one, which we haven't tested and which can change fast with the wavelength. The mean index doesn't rise from 656 nm to 486, where it is 3.76 and 3.64, so it has no Abbe number.", "Sunlight (AM1.5G) offers 65.1 mA/cm² above the band gap of 0.54 eV, of which a film 500 nm thick on a mirror, with no reflection at its front, absorbs 50.6 by direct transitions. With only the radiative loss of a perfect absorber with that gap, a film's efficiency would be 12.8%. That is as uncertain as the absorption near the edge.", "The shift exceeds the gap that it corrects, so the strength of the absorption near the edge is uncertain. Where that absorption is strong, the index is uncertain too, even at long wavelengths. In a magnet one shift for all transitions is crude, and those within an ion's own shell, which colour many such crystals, are missing.", "The remaining notes are on the crystal's structure and ground state.", "The gap depends on the magnetic order: on the k-points of the final runs in r²SCAN, an order with opposed spins at +11.5 meV per Cr has a gap of about 0.8 eV, where the given order has none.", "Calculated moments can open a gap as narrow as this crystal's in one that is really a metal, as r²SCAN's do in TaSe₂, though a real gap may also be wider."]}, "run_times": {"this_property": ["HSE06 single point with band energies, 3 runs (14 atoms, 3×3×3 k-mesh, spin-polarised): from 67 s to 2.3 min (both of those: bands at 3 k-points) on 16 vCPUs (Intel Xeon), summing to 5.3 min.", "PBEsol+U single point, 6 runs (14 atoms, 2×2×2 k-mesh, spin-polarised): 8 to 14 s each on 4 vCPUs (Intel Xeon), summing to 71 s.", "PBEsol+U search for the lowest filling of the orbitals (14 atoms, 2×2×2 k-mesh, spin-polarised, light settings): 19 s on 4 vCPUs (Intel Xeon).", "r²SCAN single point with independent-particle optics (14 atoms, 384 k-points, 186 bands, k·p interpolation between the k-points, spin-polarised): 3.9 min on 16 vCPUs (Intel Xeon).", "r²SCAN single point with independent-particle optics (14 atoms, 384 k-points, 1 k-point for the optics, 38 empty bands, spin-polarised): 5.0 min on 16 vCPUs (Intel Xeon).", "Together these used 3.9 vCPU-hours."]}}